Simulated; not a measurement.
{"formula": "BaMoSbO6", "space_group": "P312", "property": "electronic permittivity and Born charges", "method": {"name": "HSE06 perturbation theory, with the ions held, on the structure from r²SCAN+U (U = 2.7 eV on Mo), in its magnetic order and averaged over that order's domains", "program": "dft", "known_error": "In our tests of HSE06 on 15 magnetic insulators, beside four in which it gave no value or didn't finish, the electronic permittivity was typically 6% from the measured one, and no crystal's mean error was much over 10%, except in two compounds of Eu, whose values were 20 and 51% too high, but no tested crystal had a moment on a 4d or 5d metal."}, "notes": ["The indices and the reflectance, at normal incidence, hold well below the gap and above the vibrations, and the polarisability is by Clausius and Mossotti's relation. A single permittivity is a mean over directions, and the single index and the reflectance follow from the mean electronic permittivity. The principal indices are listed lowest first, and the birefringence is their spread.", "Tensors have x along a and y in the plane of a and b, and a Born tensor is that of the atom at its site's listed position, with a row for each direction of the field.", "The structure's stability wasn't tested in HSE06.", "The values leave out spin–orbit coupling.", "The remaining notes are on the crystal's structure and ground state.", "The gap in r²SCAN+U may be too narrow, but a U on Mo or W can also open a gap in a crystal that is really a metal.", "r²SCAN+U can choose the wrong magnetic order, or give one to a crystal that really has none.", "A U can give moments to a compound with one d electron that really has none, as it does the metal SrVO₃, and VO₂, whose ions really pair."], "values": {"electronic_permittivity": 3.78, "refractive_index": 1.95, "principal_refractive_indices": [1.746, 2.037, 2.037], "birefringence": 0.292, "reflectance_below_the_gap": 0.103, "electronic_polarisability_Å3_per_formula_unit": 16.2, "electronic_permittivity_tensor": [[4.15, 0, 0], [0, 4.15, 0], [0, 0, 3.05]], "born_charges_e": [{"site": "Ba", "mean": 2.88, "tensor": [[2.61, 0, 0], [0, 2.61, 0], [0, 0, 3.42]]}, {"site": "Mo", "mean": 5.02, "tensor": [[5.71, 0, 0], [0, 5.71, 0], [0, 0, 3.65]]}, {"site": "Sb", "mean": 4.51, "tensor": [[5.66, 0, 0], [0, 5.66, 0], [0, 0, 2.22]]}, {"site": "O", "mean": -2.07, "tensor": [[-2.44, -0.73, 0.25], [-0.87, -2.22, 0.74], [0.07, 0.66, -1.55]]}]}, "structure": {"cell": {"a": 5.363, "c": 5.655}, "sites": [["Ba", "1a", 0, 0, 0], ["Mo", "1d", "1/3", "2/3", 0.5], ["Sb", "1f", "2/3", "1/3", 0.5], ["O", "6l", 0.0018, 0.4016, 0.6978]], "relaxed_in": "r²SCAN+U (U = 2.7 eV on Mo)", "starting_structure": "a calculated one from the Alexandria database"}, "ground_state": {"method": "r²SCAN+U", "program": "dft", "energy_above_hull_meV_per_atom": 70, "magnetic_order": "antiferromagnetic"}, "run_times": {"this_property": ["HSE06 single point (18 atoms, 18 k-points, spin-polarised): 3.8 min on 16 vCPUs (Intel Xeon).", "HSE06 DFPT permittivity and Born charges with their ground state (18 atoms, 18 k-points, further k-points of its own for the field's response, spin-polarised): 5.5 min on 32 vCPUs (Intel Xeon).", "Together these used 3.9 vCPU-hours."]}}